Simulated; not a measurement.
{"formula": "Mg2NF", "space_group": "I4_1/amd", "property": "point defect", "of": {"defect": "O on N's site"}, "method": {"name": "r²SCAN supercell at one k-point, searched from several starting structures in PBEsol, corrected for its size, and set against HSE06's band edges", "program": "VASP 6.6.1, with our DFT code for the band edges and the permittivity, and pydefect 0.10.1 for the correction", "known_error": "Twenty donors' levels were 0.15 eV from measured ones on average, but the seven deeper than 0.1 eV were 0.4 off and the worst 1.4; formation energies were 0.5 eV off for Schottky and Frenkel pairs, nearly all in halides, and a like calculation of neutral oxygen vacancies was 0.8 eV off."}, "notes": ["Charges from +1 to −1 were calculated, in a supercell of 72 atoms whose images lie 10.1 Å apart. There, at one mean-value k-point, away from Γ, VASP relaxed eleven defect structures with PBEsol, and then, with r²SCAN, the best at each charge that the defect held. A relaxation stops, often at its first step in the second functional, once it is predicted to gain under 4 meV more in the first or 8 meV in the second, and that gain is counted. One that runs out of steps may have up to 50 meV left. The size correction (after Kumagai and Oba) uses a static permittivity of 9.0 to 12.5 by axis.", "The remaining notes are on the crystal's structure and ground state.", "The gap in r²SCAN is typically 20 to 30% too narrow, by our tests."], "caution": "Some of these results are doubtful; see the notes after them.", "values": {"host_band_gap_eV": 3.6, "stable_charges": [1, 0], "transition_levels": [{"charges": "+1/0", "above_valence_band_eV": 3.56, "below_conduction_band_eV": 0.04, "kind": "shallow donor"}], "formation_energy_with_fermi_level_at_valence_band_top_eV": {"+1": -1.7, "0": 1.86, "-1": 6.2}, "formation_energy_with_fermi_level_in_mid_gap_eV": 0.1, "growth_for_these_energies": {"favours_the_defect": "most", "chemical_potentials_from_elements_at_0_K_eV": {"O": -5.95, "N": -2.31}, "in_equilibrium_with": ["elemental Mg", "solid Mg₃N₂ from the Materials Project", "solid MgO from the Materials Project"]}}, "structure": {"origin_choice": 2, "cell": {"a": 4.173, "c": 10.054}, "sites": [["Mg", "8e", 0, 0.25, 0.0874], ["N", "4a", 0, 0.75, 0.125], ["F", "4b", 0, 0.25, 0.375]], "relaxed_in": "r²SCAN", "starting_structure": "a calculated one from the Materials Project"}, "ground_state": {"method": "r²SCAN", "program": "our DFT code", "energy_above_hull_meV_per_atom": 4, "magnetic_order": "none"}, "notes_on_the_results": {"notes": ["Aligned by the mean electrostatic potential, HSE06's valence-band top lies 0.63 eV below r²SCAN's, and its conduction-band bottom 0.07 eV above r²SCAN's, whose gap is 2.90 eV with the supercell's settings. Unless it is said below, a deep level stays put while those edges move, so its depth changes by that edge's shift.", "The level (+1/0) is shallow: no deeper state of its electron was found by a search that began in PBEsol, and a hydrogen-like model with a calculated band mass of 0.31 free-electron masses binds it by roughly 0.042 eV. No negative state was found to be stable in the gap (though the crossing (+1/−1) lies only 0.35 eV inside the conduction band).", "At a charge of +1, it has 6 Mg at 2.16 to 2.20 Å, where N had 6 Mg at 2.13 Å.", "At a charge of −1 it or the atoms near it can rearrange, but the best such structure that was found misses being stable by 0.74 eV where it comes nearest: it has 6 Mg at 2.16 to 2.26 Å, where N had 6 Mg at 2.13 Å, and 3 F atoms have moved 0.7 to 0.8 Å towards the defect's site.", "These energies put the crystal 4 meV per atom above its competing phases of other formulas, which is within the functional's error, so it is taken as level with them, which narrows the chemical potentials' range or fixes them.", "F₂, N₂ and O₂ are taken as no richer than at 1000 K and 1 bar, and all else is at 0 K. With the Fermi level less than 1.70 eV above the valence-band top its energy is below zero, so it would form until it had pushed the Fermi level back.", "Only the nearest neighbours are listed, so longer bonds may be left out. HSE06 often makes so wide a gap too narrow, by a few tenths of an eV or, in the widest, by over 2 eV, so levels may lie further from one edge or both than is given, and one just inside the true gap may be missed. The edges' error also passes into the formation energies of charged states, and of those with a shallow or localised carrier."]}, "run_times": {"this_property": ["Our DFT code, r²SCAN single point (8 atoms, 128 k-points): 5 s on 4 vCPUs (AMD EPYC).", "Our DFT code, HSE06 single point with band energies (8 atoms, 147 k-points, bands at 2 k-points): 20 s on 16 vCPUs (AMD EPYC).", "Our DFT code, r²SCAN single point with band energies (8 atoms, 243 k-points, bands at 4 k-points): 4 s on 4 vCPUs (AMD EPYC).", "Our DFT code, r²SCAN DFPT Γ-point phonons, permittivity and Born charges with their ground state (8 atoms, 200 k-points, further k-points of its own for the field's response): 12 s on 16 vCPUs (AMD EPYC).", "pydefect, finite-size charge corrections, 10 runs: 2 to 3 s each on 4 vCPUs, summing to 22 s.", "Its runs, timed or not, include those on the perfect crystal, and any on an element, but not those behind its hull of competing phases."]}}